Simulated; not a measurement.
{"formula": "Ni5AuAl4", "space_group": "P4/mmm", "property": "electric field gradients and quadrupole couplings", "method": {"name": "r²SCAN", "program": "dft", "known_error": "In our tests on 74 crystals, 83 quadrupole couplings of various elements lay typically 10% from the measured ones, and within 25% four times in five, though small ones can be far off."}, "notes": ["Spin–orbit coupling is left out, which can move the gradients at and beside Au. In our tests it moved some heavy elements' by next to nothing, and Bi's in Bi₂Se₃ by over half."], "caution": "Some of these results are doubtful; see the notes after them.", "values": {"sites": null}, "structure": {"cell": {"a": 2.871, "c": 14.753}, "sites": [["Ni", "1a", 0, 0, 0], ["Ni", "2g", 0, 0, 0.1928], ["Ni", "2g", 0, 0, 0.3811], ["Au", "1d", 0.5, 0.5, 0.5], ["Al", "2h", 0.5, 0.5, 0.0967], ["Al", "2h", 0.5, 0.5, 0.2911]], "relaxed_in": "r²SCAN", "starting_structure": "a calculated one from the Alexandria database"}, "ground_state": {"method": "r²SCAN", "program": "dft", "energy_above_hull_meV_per_atom": 27, "magnetic_order": "none"}, "notes_on_the_results": {"notes": ["The gradients are for atoms at rest. Vzz is the tensor's principal value of largest size, in 10²¹ V/m², and η its asymmetry. C_Q is the size of eQVzz/h, for ¹⁹⁷Au, which has spin 3/2 and Q = +547 mb (Stone, IAEA, INDC(NDS)-0833, 2021). A site's number counts its element's sites in the structure's order. None is given as a value, since a gradient at Au didn't settle.", "The gradient at Au didn't settle, since its Vzz of about +0.09 changes by 0.19 on a coarser mesh of k-points.", "Vzz at other sites: Ni1 −0.20, Ni2 −0.48, Ni3 −0.03, Al1 −0.06, Al2 +0.34. Vzz at Ni1 is unsure, since it changes much with the k-points.", "At another element's site that isn't called unsure, a coarser mesh of k-points may change the gradient by up to a quarter, or by 0.04 × 10²¹ V/m² where it is small."]}, "run_times": {"this_property": ["r²SCAN single point with electric field gradients (10 atoms, 3,136 k-points, 800 eV cutoff): 64 s on 16 vCPUs (AMD EPYC).", "r²SCAN single point with electric field gradients (10 atoms, 1,452 k-points, 800 eV cutoff): 2.0 min on 4 vCPUs (AMD EPYC).", "Together these used 25 vCPU-minutes."]}}